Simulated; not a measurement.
{"formula": "Zn3Al2Se6", "space_group": "R3", "property": "band gap under pressure", "method": {"name": "r²SCAN, from cells of slightly less and more volume with the shape and atoms relaxed, at 0 K", "program": "dft", "known_error": "In our tests of r²SCAN on nine mostly stiff crystals without moments, the gap's dE/d ln V was on average 1.0 eV from the measured one and its dE/dP 7 meV per GPa, though a soft crystal's error per GPa can be many times that."}, "notes": ["The remaining notes are on the crystal's structure and ground state.", "The gap in r²SCAN is typically 20 to 30% too narrow, by our tests."], "values": {"gap_slope_with_pressure_meV_per_GPa": 100, "gap_slope_with_log_volume_eV": -4.6, "least_direct_gap_slope_with_log_volume_eV": -4.68, "hydrostatic_bulk_modulus_GPa": 46.0}, "structure": {"cell": {"a": 6.871, "c": 19.322}, "sites": [["Zn", "9b", 0.0058, 0.3153, 0], ["Al", "3a", 0, 0, 0.1646], ["Al", "3a", 0, 0, 0.501], ["Se", "3a", 0, 0, 0.29], ["Se", "3a", 0, 0, 0.6267], ["Se", "3a", 0, 0, 0.9476], ["Se", "9b", 0.0031, 0.3348, 0.1273]], "relaxed_in": "r²SCAN", "starting_structure": "a calculated one, made by putting other elements into a structure from the Materials Project or the Crystallography Open Database and relaxing it with the learned potential PET-OMat"}, "ground_state": {"method": "r²SCAN", "program": "dft", "energy_above_hull_meV_per_atom": 21, "band_gap_eV": 2.37, "magnetic_order": "none"}, "notes_on_the_results": {"notes": ["With 2% less and more volume (steps of 0.02 in ln V), and the shape and atoms relaxed, the pressure changes by +0.96 and −0.88 GPa, which is a bulk modulus of 46.0 GPa. Each 1% of volume changes a by 0.37% and c by 0.26%.", "The r²SCAN gap changes by +92 meV when squeezed and by −92 meV when stretched, so dE/d ln V is −4.60 eV and dE/dP is 100.0 meV per GPa.", "The least direct gap changes by +94 meV when squeezed and by −94 meV when stretched, so its dE/d ln V is −4.68 eV and its dE/dP is 101.7 meV per GPa."]}, "run_times": {"this_property": ["r²SCAN relaxation in a fixed cell, 5 runs (11 atoms, 196 k-points): from 15 s (1 step) to 32 s (5 steps) on 16 vCPUs (AMD EPYC), summing to 1.8 min.", "r²SCAN single point with band energies, 3 runs (11 atoms, 50 k-points, bands at 36 k-points): 25 to 27 s each on 4 vCPUs (AMD EPYC), summing to 78 s.", "Together these used 33 vCPU-minutes."]}}